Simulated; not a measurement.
{"formula": "Ba4Bi2O", "space_group": "I4mm", "property": "point defect", "of": {"defect": "interstitial H"}, "method": {"name": "r²SCAN+rVV10 supercell at one k-point, searched from several starting structures in PBEsol, relaxed in VASP, given its energies by single points in our DFT code, corrected for its size, and set against HSE06's band edges", "program": "VASP 6.6.1 for the supercells' structures, with our DFT code for their energies, our DFT code for the band edges and the permittivity, and pydefect 0.10.1 for the correction", "known_error": "Hydrogen's levels were 0.07 eV from measured ones on average in eight semiconductors; formation energies were 0.5 eV off for Schottky and Frenkel pairs, nearly all in halides, and a like calculation of neutral oxygen vacancies was 0.8 eV off. All those tests but the oxygen vacancies' had VASP's energies for the supercells, and not our DFT code's. The cells weren't relaxed again in our DFT code, which would usually change the energies only slightly."}, "notes": ["Charges from +1 to −1 were calculated, in a supercell of 56 atoms whose images lie 10.5 Å apart. There, at one mean-value k-point, away from Γ, VASP relaxed eleven defect structures with PBEsol, and then, with r²SCAN+rVV10, the best at each charge that the defect held. A relaxation stops, often at its first step in the second functional, once it is predicted to gain under 4 meV more in the first or 8 meV in the second, and that gain is counted. One that runs out of steps may have up to 50 meV left. The size correction (after Kumagai and Oba) uses a static permittivity of 19 to 24 by axis.", "H₂ is taken as no richer than at 1000 K and 1 bar, and all else is at 0 K. Steam and hydrogen's other gaseous compounds are counted only as solids at 0 K, so in a crystal that hydrogen reduces easily the true formation energy is higher.", "Only its likeliest places were calculated, so a lower one may have been missed. Only the nearest neighbours are listed, so longer bonds may be left out.", "The remaining notes are on the crystal's structure and ground state.", "The ground state's two gaps alone don't show whether spin–orbit coupling has inverted the bands.", "Without spin–orbit coupling, the gap in r²SCAN+rVV10 of a compound of Pb, Bi or Po can be far wider than the real one, as it is in PbTe and Bi₂Te₃.", "With spin–orbit coupling a gap in r²SCAN+rVV10 is usually too narrow, unless the bands are inverted, so it needn't be nearer the real one than the gap without."], "values": {"host_band_gap_eV": 1.07, "stable_charges": [1, -1], "transition_levels": [{"charges": "+1/-1", "above_valence_band_eV": 0.36, "below_conduction_band_eV": 0.71}], "formation_energy_with_fermi_level_at_valence_band_top_eV": {"+1": 0.82, "-1": 1.54}, "formation_energy_with_fermi_level_in_mid_gap_eV": 1.01, "growth_for_these_energies": {"favours_the_defect": "most", "chemical_potentials_from_elements_at_0_K_eV": {"H": -0.71}, "in_equilibrium_with": ["H₂ gas at 1000 K and 1 bar"]}}, "structure": {"cell": {"a": 5.26, "c": 18.766}, "sites": [["Ba", "2a", 0, 0, 0], ["Ba", "2a", 0, 0, 0.3436], ["Ba", "4b", 0, 0.5, 0.1632], ["Bi", "2a", 0, 0, 0.5276], ["Bi", "2a", 0, 0, 0.8023], ["O", "2a", 0, 0, 0.144]], "relaxed_in": "r²SCAN+rVV10", "starting_structure": "a calculated one from the Materials Project"}, "ground_state": {"method": "r²SCAN+rVV10", "program": "our DFT code", "energy_above_hull_meV_per_atom": 0, "magnetic_order": "none"}, "notes_on_the_results": {"notes": ["Aligned by the mean electrostatic potential, HSE06's valence-band top lies 0.18 eV below r²SCAN+rVV10's, and its conduction-band bottom 0.12 eV above r²SCAN+rVV10's, whose gap is 0.78 eV with the supercell's settings. These values leave out spin–orbit coupling, which narrows the ground state's gap by 0.52 eV. Unless it is said below, a deep level stays put while those edges move, so its depth changes by that edge's shift.", "The formation energies and levels are from single points in our DFT code with r²SCAN+rVV10, at the same k-point, on the structures that VASP relaxed: the perfect cell's and the defect's at charges of +1, 0 and −1. The elements' energies are our DFT code's too, as the chemical potentials are. The structures, the spins and the orbitals that decide which states count are VASP's. So are r²SCAN's own gap and band edges above.", "The level (+1/−1) takes more than one electron at once (negative U), and there the charge 0 lies 0.35 eV higher by a hydrogen-like estimate.", "At a charge of +1, it has 1 O at 0.98 Å. At a charge of −1, it has 4 Ba at 2.68 to 2.81 Å."]}, "run_times": {"this_property": ["Our DFT code, r²SCAN single point, 2 runs (7 atoms): 6 s (36 k-points) and 18 s (147 k-points) on 4 vCPUs (Intel Xeon).", "Our DFT code, r²SCAN single point with band energies, 2 runs (7 atoms, 100 k-points): 8 s (bands at 3 k-points) and 15 s (bands at 59 k-points) on 4 vCPUs.", "Our DFT code, HSE06 single point with band energies (7 atoms, 75 k-points, bands at 1 k-point): 65 s on 16 vCPUs (AMD EPYC).", "Our DFT code, r²SCAN single point with band energies (7 atoms, 64 k-points, bands at 4 k-points): 9 s on 4 vCPUs (AMD EPYC).", "Our DFT code, r²SCAN DFPT Γ-point phonons, permittivity and Born charges with their ground state (7 atoms, 100 k-points, 600-point k-mesh for the density and further k-points of its own for the field's response): 52 s on 16 vCPUs (AMD EPYC).", "pydefect, finite-size charge corrections, 15 runs: 2 to 5 s each on 4 vCPUs (AMD EPYC), summing to 40 s.", "Our DFT code, r²SCAN+rVV10 single point, 4 runs (1 k-point): from 51 s (56 atoms) to 3.1 min (57 atoms, spin-polarised) on 4 vCPUs (Intel Xeon), summing to 7.2 min.", "Our DFT code, r²SCAN+rVV10 single point with band energies (7 atoms, 64 k-points, bands at 4 k-points): 18 s on 4 vCPUs (Intel Xeon).", "Its runs, timed or not, include those on the perfect crystal, and any on an element, but not those behind its hull of competing phases."]}}